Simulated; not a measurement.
{"property": "binding of a point defect to a dislocation", "host": "GaSb", "host_structure": "zinc-blende", "dislocation": "90° Shockley partial", "burgers_vector": "1/6⟨112⟩, 2.50 Å long", "line": "⟨110⟩", "glide_plane": "{111}", "core": "Ga core", "form": "glide set, with the double-period reconstruction", "defect": "Al in place of Ga", "series": ["Substitutes for Ga, and its vacancy, at the 90° Shockley partial (Ga core; double period) in GaSb, by defect", "Al in place of Ga at the dislocations of GaSb, by dislocation"], "definition": "The defect's energy in the perfect crystal less that at its best place found at the core, each over the same cell without it, so that a positive value means attraction. The defect is defined by the atoms added and removed, and may take any shape. The main value has the Fermi level at the middle of each method's own gap, and on each side the charge that HSE06 makes stable there, among those found. The cores' own bands keep their filling.", "cell": "A periodic cell of 576 atoms, 17.3 Å long along the line, has two straight dislocations of opposite sign, joined by a ribbon of intrinsic stacking fault. Each lies 21 Å from the nearest other, and the cell was strained to cancel its mean stress, except along the line. The two cores are chemically unlike, and can carry opposite charges, which shifts each one's electrostatic potential. One dislocation takes the defect.", "method": "Plane-wave PAW DFT in our DFT code, at 0 K, with no vibrations or spin–orbit coupling. Every run has a cutoff of 330 eV (the middle of its fade, and below the program's default for many elements), with our DFT code's larger frozen core for Sb, and Gaussian smearing of 0.01 eV. r²SCAN relaxed the structures, at its own lattice. The values in HSE06 and a dielectric-dependent r²SCAN hybrid (6.4% exact exchange, which is 1/ε∞ in r²SCAN) are single points on those. Each supercell's energy follows our DFT code's search for lower electronic states, magnetic ones included. The reference is a perfect supercell of 576 atoms with the same length along the line. Forces are under 0.02 eV/Å, at the k-point (¼, ¼, ¼). Charged cells have Kumagai and Oba's correction, with r²SCAN's static permittivity (a mean of 16.8), and the two cells are aligned by the potential at the atoms farthest from the cores. A charge counts only where our own test finds its carriers bound to the defect, and not spread through the cell or along a core. A carrier that only a hybrid's own relaxation would trap is missed.", "search": "At the core the learned potential PET-MAD made 64 relaxations, from unlike sites and from random leaps. At each charge of the main search another learned potential relaxed 44 starts. DFT relaxed 21 structures: the lowest of those and some sites picked for their strain or bonding, and at other charges its own lowest and some with a bond opened. The perfect crystal was searched likewise, with 3 in DFT.", "known_errors": "This kind of calculation missed its small check against measurements. In Si, r²SCAN binds neutral O 44% and neutral B 90% more strongly than measured, and neutral Au 53% more weakly, though measurements average over sites. A weaker check of sites, mostly against images of nitride alloys, passed with 9 of 10: in eight cases in GaN, AlN and diamond (four from one experiment) r²SCAN puts the solute on the observed side of the core, as its size alone would, and in GaN it picks the dislocation that gathers more Al, but not the one that gathers more Mg. Binding energies in other hosts, and the charge levels, are unchecked. In 15 repeats, a cell with 1.8 times the atoms changed r²SCAN's binding by 0.025 eV (3%) on average, and by up to 0.08 eV (20%) for a charged dopant in GaAs. In 5, a longer line changed it by 0.016 eV (1%) on average. In 29 random cases, two searches from different seeds, one twice as wide and neither with exchanges of atoms, gave main values within 0.05 eV in 25. For a vacancy and an interstitial in SiC they differed by 0.6 and 0.7 eV (19 and 66%). In 6 cases the energy at some charge differed by over 0.1 eV, so the other charges and the levels are less sure. On 67 bindings in 14 semiconductors, r²SCAN in VASP differed by 0.024 eV (2%) on average, and at most by 0.18 eV (43%), for Cu in InP. That leaves out five in which VASP ended in another spin state, and those in which it gave no value. In 58 tests of r²SCAN, PBEsol and RPBE on small cells, these settings gave forces within 0.5% of those at 600 eV with the default cores.", "doubts": ["Some of these results are doubtful; see the notes after them."], "charge": {"at_the_core": 0, "in_the_perfect_crystal": 0}, "binding_energy_eV": {"r²SCAN": 0.04, "HSE06": 0.03, "dielectric-dependent r²SCAN hybrid": 0.04}, "agreement": "At least one is within 0.03 eV of zero, so the sign is unsure. They span 0.01 eV, or 27% of their mean size.", "by_charge": {"+2": {"r²SCAN at the core": "4 Sb at 2.69–2.73 Å, 0.0 μB, but not stable while the clean core is neutral, so the core itself may hold these carriers", "r²SCAN in the perfect crystal": "leaves holes in a band"}, "0": {"r²SCAN at the core": "4 Sb at 2.69–2.75 Å, 0.0 μB", "r²SCAN in the perfect crystal": "4 Sb at 2.67 Å, 0.0 μB", "binding_eV": {"r²SCAN": 0.04, "HSE06": 0.03}}, "−1": {"r²SCAN at the core": "probably leaves carriers on the other dislocation", "r²SCAN in the perfect crystal": "not calculated"}, "−2": {"r²SCAN at the core": "probably leaves carriers on the other dislocation", "r²SCAN in the perfect crystal": "leaves electrons in a band"}}, "charge_levels": {"about": "Transitions between the charges that count, in eV above the perfect crystal's valence edge, so with no shallow, hydrogen-like ones. HSE06 has only the charges that r²SCAN makes stable, or nearly so, in or near its gap, at the core or in the crystal. The core's are given only within the window in which the clean core stays neutral, as judged by the clean array's bands and by opening a bond to trap two carriers.", "r²SCAN": {"crystal's_gap": 0.42, "in_the_perfect_crystal": "none found", "window": [0.07, 0.37], "at_the_core": "none found", "binding_eV_with_the_Fermi_level_at_the_window's_ends": [0.04, 0.04]}, "HSE06": {"crystal's_gap": 0.78, "in_the_perfect_crystal": "none found", "window": [0.1, 0.68], "at_the_core": "none found", "binding_eV_with_the_Fermi_level_at_the_window's_ends": [0.03, 0.03]}}, "by_place": {"about": "r²SCAN's binding at each unlike place that it relaxed, with the charge 0 there and in the perfect crystal.", "columns": ["x from the core's middle (Å)", "y", "the clean site's volume (% over the crystal's)", "nearest atoms", "binding (eV)"], "rows": [[-0.2, -3.3, 6.4, "4 Sb at 2.69–2.75 Å", 0.04], [-4.0, -3.4, 3.0, "4 Sb at 2.68–2.73 Å", 0.03], [0.2, -3.3, 5.2, "4 Sb at 2.67–2.80 Å", 0.02], [10.1, -10.5, 0.1, "4 Sb at 2.67 Å", 0.0, "between the dislocations"], [2.4, 3.8, -5.5, "4 Sb at 2.62–2.66 Å", -0.03], [-0.8, 0.3, -4.4, "1 Ga + 3 Sb at 2.53–2.72 Å", -0.08]]}, "structures_in_r²SCAN": {"about": "Of the main states. Atoms are given in Å from the guest, with z along the line, and at the core y normal to {111}. The crystal's nearest neighbours are 2.66 Å apart. A Löwdin charge depends on its basis, and suits only a comparison of the two places.", "clean_core": {"period_ang": 8.67, "in_8.67_ang_of_line": {"rings_of_3_4_5_or_7_atoms": {"5": 4, "7": 8}, "atoms_without_their_four_usual_neighbours": {"Ga bonded to 1 Ga and 3 Sb": 4}}, "shortest_and_longest_bonds_ang": {"Ga–Sb": [2.61, 2.79], "Ga–Ga": [2.49, 2.5]}, "least_and_greatest_bond_angle_deg": [91, 135]}, "at_the_core": {"ang_from_the_core's_middle": 3.3, "side": "away from the extra half-plane (stretched)", "clean_site's_Voronoi_volume_percent_over_the_crystal's": 6.4, "clean_site's_neighbours": {"Sb": 4}, "electron's_potential_energy_at_the_clean_site_over_the_far_atoms'_eV": 0.1, "nearest_atoms": "4 Sb at 2.69–2.75 Å", "ang_off_its_site": 0.01, "host_atoms_that_moved_over_0.3_bonds": 0, "Lowdin_charge_e": 0.08, "moment_added_to_the_cell_muB": 0.0, "atoms": ["Al 0.00 0.00 0.00", "Sb -2.51 -0.95 0.14", "Sb -0.66 2.59 -0.36", "Sb 1.51 -0.86 -2.08", "Sb 1.52 -0.86 2.13", "Ga 0.94 3.66 1.45", "Ga -3.80 -0.05 -2.05", "Ga 0.36 0.03 -4.33", "Ga -2.42 -3.62 0.14", "Ga 1.45 -3.55 -2.06", "Ga 0.36 0.03 4.35", "Ga 1.46 -3.55 2.22", "Ga -3.76 -0.02 2.35", "Ga 4.10 0.00 -2.01", "Ga -3.13 3.44 0.19", "Ga -0.65 3.66 -2.86", "Ga 4.15 -0.05 2.26"]}, "in_the_perfect_crystal": {"nearest_atoms": "4 Sb at 2.67 Å", "ang_off_its_site": 0.0, "host_atoms_that_moved_over_0.3_bonds": 0, "Lowdin_charge_e": 0.05, "moment_added_to_the_cell_muB": 0.0, "relaxation_volume_from_the_cell's_pressure_ang3": 1.4, "atoms": ["Al 0.00 0.00 0.00", "Sb 0.00 2.67 0.00", "Sb 1.26 -0.89 2.18", "Sb 1.26 -0.89 -2.18", "Sb -2.52 -0.89 0.00", "Ga 3.76 0.00 -2.17", "Ga 0.00 0.00 4.34", "Ga -1.25 3.55 -2.17", "Ga 0.00 0.00 -4.34", "Ga -2.51 -3.55 0.00", "Ga -3.76 0.00 -2.17", "Ga 1.25 -3.55 -2.17", "Ga 2.51 3.55 0.00", "Ga 3.76 0.00 2.17", "Ga 1.25 -3.55 2.17", "Ga -3.76 0.00 2.17", "Ga -1.25 3.55 2.17"]}}, "notes_on_the_results": {"doubts": ["Our DFT code warned of gap_may_close in HSE06 and the dielectric-dependent r²SCAN hybrid."]}, "run_times": ["r²SCAN relaxation of the host alone in the dipole's cell, with a search for lower electronic states, in our DFT code (576 atoms): 64 s on one H100.", "a search of a defect's sites and shapes, with the learned potential PET-MAD, 2 runs (576 atoms): 173 to 195 s each on 16 vCPUs (AMD EPYC).", "r²SCAN relaxation of the defect in the dipole's cell, with a search for lower electronic states, in our DFT code, 21 runs (576 atoms): 59 to 903 s each on one H100.", "relaxations with a learned potential, and not DFT, 7 runs (576 atoms): 3 to 7 s each on one shared H100.", "r²SCAN relaxation of the host after the guest has left, in the dipole's cell, with a search for lower electronic states, in our DFT code (576 atoms): 91 s on one H100.", "HSE06 single point of the defect in the dipole's cell, with a search for lower electronic states, in our DFT code, 2 runs (576 atoms): 143 s each on one H100.", "HSE06 single point of the host alone in the dipole's cell, with a search for lower electronic states, in our DFT code (576 atoms): 132 s on one H100.", "r²SCAN relaxation of carriers that the clean core traps, in the dipole's cell, with a search for lower electronic states, in our DFT code, 2 runs (576 atoms): 65 to 146 s each on one H100.", "HSE06 single point of carriers that the clean core traps, in the dipole's cell, with a search for lower electronic states, in our DFT code (576 atoms): 147 s on one H100.", "dielectric-dependent r²SCAN hybrid single point of the defect in the dipole's cell, with a search for lower electronic states, in our DFT code (576 atoms): 174 s on one H100.", "dielectric-dependent r²SCAN hybrid single point of the host alone in the dipole's cell, with a search for lower electronic states, in our DFT code (576 atoms): 180 s on one H100.", "r²SCAN relaxation of the host alone in the perfect supercell, with a search for lower electronic states, in our DFT code (576 atoms): 57 s on one H100.", "r²SCAN relaxation of the defect in the perfect supercell, with a search for lower electronic states, in our DFT code, 3 runs (576 atoms): 61 to 69 s each on one H100.", "HSE06 single point of the defect in the perfect supercell, with a search for lower electronic states, in our DFT code (576 atoms): 141 s on one H100.", "HSE06 single point of the host alone in the perfect supercell, with a search for lower electronic states, in our DFT code (576 atoms): 136 s on one H100.", "dielectric-dependent r²SCAN hybrid single point of the defect in the perfect supercell, with a search for lower electronic states, in our DFT code (576 atoms): 189 s on one H100.", "dielectric-dependent r²SCAN hybrid single point of the host alone in the perfect supercell, with a search for lower electronic states, in our DFT code (576 atoms): 161 s on one H100."]}